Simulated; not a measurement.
{"formula": "BaMgAu2Sn", "space_group": "I-4m2", "property": "electric field gradients and quadrupole couplings", "method": {"name": "r²SCAN", "program": "dft", "known_error": "These runs use's own PAW data, which differ from the ground state's."}, "notes": ["The gradients are for atoms at rest. Vzz is the tensor's principal value of largest size. A coupling is the size of eQVzz/h, for the isotope's tabulated quadrupole moment Q (Stone, IAEA, INDC(NDS)-0833, 2021).", "Spin–orbit coupling is left out, which can move the gradients at and beside Au and Sn. In our tests it moved some heavy elements' by next to nothing, and Bi's in Bi₂Se₃ by over half."], "caution": "Some of these results are doubtful; see the notes after them.", "values": {"sites": {"Ba": {"Vzz_1e21_V_per_m2": 5.88, "asymmetry": 0.0, "isotope": "137Ba", "quadrupole_coupling_size_MHz": 33.6, "highest_NQR_line_MHz": 16.8}, "Mg": {"Vzz_1e21_V_per_m2": 1.01, "asymmetry": 0.0, "isotope": "25Mg", "quadrupole_coupling_size_MHz": 4.86, "highest_NQR_line_MHz": 1.46}, "Au": {"Vzz_1e21_V_per_m2": 25.7, "asymmetry": 0.1, "Vzz_axis": "at right angles to c", "isotope": "197Au", "quadrupole_coupling_size_MHz": 341, "highest_NQR_line_MHz": 171}, "Sn": {"Vzz_1e21_V_per_m2": -1.86, "asymmetry": 0.0}}}, "structure": {"cell": {"a": 4.636, "c": 11.899}, "sites": [["Ba", "2a", 0, 0, 0], ["Mg", "2c", 0, 0.5, 0.25], ["Au", "4e", 0, 0, 0.3807], ["Sn", "2d", 0, 0.5, 0.75]], "relaxed_in": "r²SCAN", "starting_structure": "a calculated one from the Alexandria database"}, "ground_state": {"method": "r²SCAN", "program": "dft", "energy_above_hull_meV_per_atom": 57, "magnetic_order": "none"}, "notes_on_the_results": {"notes": ["Among the atoms of Au, Vzz lies along 2 different directions.", "By Löwdin's projections in the DFT code, Au's d orbitals hold 9.71 electrons, and dxy + dx²−y² − (dxz + dyz)/2 − dz² is −0.01, with z along the axis of Vzz. These counts move charge from anions to cations, so they compare only between sites with like neighbours, and to about 0.03 electron. A positive imbalance makes Vzz more positive, but uneven p orbitals, which aren't counted, often outweigh it.", "The gradient at Au is less sure than the known error says. Those of linear gold(I) were 11 to 38% too small, and those of square-planar gold(III) up to 1.9 mm/s off, most of all where the measured one is near zero.", "At Ba, Mg and Sn, a coarser mesh of k-points may change the gradient by up to a quarter, or by 0.04 × 10²¹ V/m² where it is small."]}, "run_times": {"this_property": ["r²SCAN single point with electric field gradients (5 atoms, 3,087 k-points): 80 s on 4 vCPUs (Intel Xeon).", "r²SCAN single point with electric field gradients on a coarser k-mesh as a check (5 atoms, 1,600 k-points): 21 s on 4 vCPUs (Intel Xeon).", "r²SCAN single point (5 atoms, 864 k-points): 35 s on 4 vCPUs (AMD EPYC).", "Together these used 9.1 vCPU-minutes."]}}